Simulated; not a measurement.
{"formula": "VCo7", "space_group": "P-6m2", "property": "relaxed structure and formation energy", "method": {"name": "r²SCAN", "program": "dft", "known_error": "On magnetic metals in our tests, it missed measured formation enthalpies by 0.08 eV per atom and volumes by 2% on average. Its competing phases and elements may have used any of our builds. Put on one zero, their energies agreed within 0.13 meV per atom in nine of ten, but about one magnetic run in fifty ended in another state."}, "notes": ["A learned potential took the relaxation's first steps, and DFT finished it. No distortion of lower symmetry was looked for, except any that an order of spins or orbitals brings, so the crystal may be unstable against one.", "The hull is built from a list of measured and predicted phases of these elements, in the same method. Most of those were relaxed by a learned potential and then loosely by DFT, which in a few left the potential's cell as it was.", "In our tests the cohesive energies of 22 transition metals missed by 0.4 eV per atom on average, and a compound carries its elements' errors in proportion.", "The states at the Fermi level are averaged over about 0.1 eV.", "A label such as Co1 counts that element's sites, in the structure's order.", "The formation energy is relative to bcc V and ferromagnetic fcc Co (lower in r²SCAN than its usual form).", "Our list of phases has no other structure of this formula, so none was compared.", "r²SCAN puts the magnetic metals Cr, Fe and Co too low in energy beside many of their compounds, so one that has been made can seem unstable, most of all where that element is among its competing phases. In our tests, the formation energies of CoSb, Co₂P, Zr₂Co, HfCo₂, FeGe, FeSi and Cr₃Si lay about 0.1 to 0.2 eV per atom above measured ones, but those of Pt's alloys with Cr or Fe (CrPt₃, FePt, FePt₃ and Fe₃Pt) lay about as far below.", "r²SCAN can give a metal moments that are too large, or that the real one lacks, and can choose the wrong order."], "structure": {"cell": {"a": 4.993, "c": 4.021}, "sites": [["V", "1a", 0, 0, 0], ["Co", "1d", "1/3", "2/3", 0.5], ["Co", "3j", 0.4995, 0.5005, 0], ["Co", "3k", 0.8299, 0.1701, 0.5]], "relaxed_in": "r²SCAN", "before_relaxation": {"source": "a calculated one from the Alexandria database", "space_group": "P-6m2", "cell": {"a": 5.022, "c": 4.022}, "sites": [["V", "1a", 0, 0, 0], ["Co", "1d", "1/3", "2/3", 0.5], ["Co", "3j", 0.4989, 0.5011, 0], ["Co", "3k", 0.8306, 0.1694, 0.5]]}}, "values": {"formation_energy_eV_per_atom": 0.027, "energy_above_hull_meV_per_atom": 66, "cohesive_energy_eV_per_atom": 4.69, "band_gap_eV": 0.0, "states_at_fermi_level_per_eV_per_atom": 0.81, "unenhanced_sommerfeld_coefficient_mJ_per_K2_per_mol_of_atoms": 1.92, "density_g_per_cm3": 8.87, "volume_Å3_per_atom": 10.85, "magnetic_order": "ferrimagnetic", "kind_of_order_is_decided_in_this_method": true, "net_moment_μB_per_formula_unit": 8.99, "dimensions_of_bonding": 3, "is_polar": false, "nearest_neighbours_Å": {"Co–Co": 2.45, "V–Co": 2.49}, "neighbours": {"V": "12 Co (6 at 2.49 and 6 at 2.50 Å) [anticuboctahedron]", "Co1": "12 Co (6 at 2.47 and 6 at 2.50 Å) [anticuboctahedron]", "Co2": "10 Co (6 at 2.47, 2 at 2.49 and 2 at 2.50 Å) and 2 V at 2.50 Å [anticuboctahedron]", "Co3": "10 Co at 2.45 to 2.55 Å and 2 V at 2.49 Å [anticuboctahedron]"}, "lowest_mixture_of_other_formulas": [{"formula": "Co", "share_of_atoms": 0.75}, {"formula": "VCo", "space_group": "Pm-3m", "share_of_atoms": 0.25, "formation_energy_eV_per_atom": -0.155, "structure_is_from": "the Materials Project"}], "energy_above_that_mixture_meV_per_atom": 66}, "run_times": {"relaxation_and_ground_state": ["The learned potential PET-OMat, first guess at the structure, which DFT may not use (8 atoms): 10 s on 4 vCPUs (AMD EPYC).", "r²SCAN single point, 2 runs (8 atoms, spin-polarised): 32 s (150 k-points) and 67 s (640 k-points, light settings) on 4 vCPUs (AMD EPYC).", "r²SCAN relaxation, 2 runs (8 atoms, spin-polarised): 13 s (640 k-points, 6 steps) and 32 s (576 k-points, 7 steps) on 16 vCPUs (AMD EPYC).", "r²SCAN single point, 34 runs (8 atoms): from 10 s (640 k-points, light settings) to 99 s (640 k-points, spin-polarised, light settings) on 4 vCPUs (AMD EPYC), summing to 28 min.", "r²SCAN single point, 13 runs (spin-polarised): from 13 s (16 atoms, 320 k-points, light settings) to 50 s (8 atoms, 640 k-points, light settings) on 16 vCPUs (AMD EPYC), summing to 5.2 min.", "r²SCAN single point with band energies (8 atoms, 1,200 k-points, bands at 209 k-points, spin-polarised): 27 s on 16 vCPUs (AMD EPYC).", "Together these used 3.7 vCPU-hours."]}}